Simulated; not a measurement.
{"formula": "FeBi2", "space_group": "I4/mcm", "property": "phonon-limited electrical resistivity", "method": {"name": "An attempt at harmonic phonons and their coupling to each spin's electrons by linear response in PBEsol, without spin–orbit coupling", "program": "dft", "known_error": "It leaves out magnons and disorder of the spins, and in our tests it gave 0.24 to 0.79 times the measured resistivities of seven magnets that are ordered at 300 K, and Fe's current a polarisation of 21%, against 77% measured in a film (arXiv:2412.20531)."}, "notes": ["It's in PBEsol since we don't run r²SCAN's linear response on magnets.", "The remaining notes are on the crystal's structure and ground state.", "r²SCAN can give a metal moments that are too large, or that the real one lacks, and can choose the wrong order."], "caution": "The crystal's structure or ground state is in some doubt; see the notes after the results.", "values": {"resistivity_300K_microohm_cm": null}, "structure": {"cell": {"a": 7.178, "c": 5.566}, "sites": [["Fe", "4a", 0, 0, 0.25], ["Bi", "8h", 0.1651, 0.6651, 0]], "relaxed_in": "r²SCAN", "starting_structure": "a calculated one from the Open Quantum Materials Database"}, "ground_state": {"method": "r²SCAN", "program": "dft", "energy_above_hull_meV_per_atom": 360, "magnetic_order": "antiferromagnetic"}, "notes_on_the_results": {"notes": ["No value is given. In PBEsol it has an imaginary harmonic phonon, of 4.6i meV at Γ, as folded into the magnetic cell's zone. In this magnetic order the crystal may distort, or be held by its atoms' own motion, or the functional may be wrong. A mode this small can also come from too few k-points. In that phonon, Fe has 90% of the atoms' mean square displacement. That displacement is 90% along c. Of the mean square motion between Fe and its nearest neighbours (Bi and Fe), 52% is along the bonds and the rest across them. The run stops at the first phonon past about 2.5i meV, so any that it hadn't reached may be more strongly imaginary. For the linear response, the crystal was first relaxed again in PBEsol, where its volume is 6.7% smaller and its cell's proportions change by 3%. The moments within its atoms' spheres are 18% below the ground state's.", "The remaining notes are on the crystal's structure and ground state.", "In its magnetic order, a distortion strains the crystal by up to 1.9%, which is averaged out in the structure that is given."]}, "run_times": {"this_property": ["PBEsol single point (12 atoms, 32 k-points, spin-polarised): 12 s on 4 vCPUs (Intel Xeon).", "PBEsol single point (12 atoms, 320 k-points, spin-polarised): 5 s on 16 vCPUs (AMD EPYC).", "PBEsol relaxation (12 atoms, 144 k-points, spin-polarised, 5 steps): 15 s on 16 vCPUs (Intel Xeon).", "PBEsol DFPT electron–phonon coupling with its ground state and Boltzmann resistivity, stopped early after an imaginary phonon (12 atoms, 108 k-points, 4-point q-mesh, spin-polarised): 8.0 min on 60 vCPUs (Intel Xeon).", "Together these used 8.1 vCPU-hours."]}}